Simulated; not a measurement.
{"formula": "Cu3ScS3", "space_group": "R-3", "property": "elastic stiffness", "method": {"name": "r²SCAN, from the stresses under strains of about 1% with the atoms relaxed, at 0 K", "program": "dft", "known_error": "In our tests of r²SCAN on semiconductors and insulators without moments, the bulk modulus was typically 6% from the measured one (167 crystals), and the shear modulus 4%, mostly too high (57)."}, "notes": ["The constants are the independent ones, in Voigt's notation, with x along a and y in the plane of a and b.", "The first three moduli are a polycrystal's, as Hill's means of Reuss's and Voigt's bounds, and they give the sound speeds and the Debye temperature. The hydrostatic bulk modulus is a single crystal's, in the limit of zero pressure. The minimum conductivity is Cahill's estimate of what vibrations alone would carry in the same solid fully disordered, at high temperature, and isn't the crystal's.", "An elastically stable crystal can still have unstable vibrations.", "The remaining notes are on the crystal's structure and ground state.", "r²SCAN puts Cu's and Ag's filled d levels too high, so such a compound's gap is typically 0.6 to 1.1 eV too narrow, and can close."], "values": {"bulk_modulus_GPa": 89.3, "shear_modulus_GPa": 43.1, "young_modulus_GPa": 111, "poisson_ratio": 0.29, "elastically_stable": true, "elastic_constants_GPa": {"C11": 151, "C12": 64.1, "C13": 53.5, "C33": 159, "C44": 39.7, "C14": 1.3, "C15": -7.5}, "density_g_per_cm3": 4.85, "hydrostatic_bulk_modulus_GPa": 89.3, "bulk_modulus_bounds_GPa": [89.3, 89.3], "shear_modulus_bounds_GPa": [42.3, 44.0], "universal_anisotropy_index": 0.2, "bulk_over_shear_modulus": 2.07, "young_moduli_along_x_y_z_GPa": [115, 115, 133], "linear_compressibilities_along_x_y_z_per_TPa": [3.7, 3.7, 3.8], "longitudinal_sound_speed_km_per_s": 5.5, "transverse_sound_speed_km_per_s": 2.98, "mean_sound_speed_km_per_s": 3.33, "debye_temperature_K": 391, "minimum_lattice_thermal_conductivity_W_per_m_K": 1.0}, "structure": {"cell": {"a": 6.534, "c": 18.449}, "sites": [["Cu", "18f", 0.0001, 0.335, 0.1239], ["Sc", "6c", 0, 0, 0.3337], ["S", "18f", 0.0014, 0.3388, 0.9204]], "relaxed_in": "r²SCAN", "starting_structure": "a calculated one from the Materials Project"}, "ground_state": {"method": "r²SCAN", "program": "dft", "energy_above_hull_meV_per_atom": 10, "magnetic_order": "none"}, "run_times": {"this_property": ["r²SCAN relaxation in a fixed cell for the elastic constants, 4 runs (14 atoms, 98 k-points, 4 steps): 15 to 25 s each on 16 vCPUs (AMD EPYC), summing to 84 s.", "r²SCAN relaxation in a fixed cell for the elastic constants (14 atoms, 98 k-points, 1 step): 10 s on 4 vCPUs (Intel Xeon 6975P-C).", "Together these used 23 vCPU-minutes."]}}